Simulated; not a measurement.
{"formula": "Sr3Rh3Zn", "space_group": "Cmcm", "property": "Bader charges", "method": {"name": "r²SCAN, with Bader's analysis of the density", "program": "our DFT code", "known_error": "In our tests on over 100 crystals, our DFT code's and VASP's mean charges of an element differed by 0.01 e in the median, and by about 0.3 e at most, in perchlorates, where our DFT code's match a calculation with all the electrons."}, "notes": ["Sites are numbered by element in the order of the structure's list, and are given only where an element's atoms differ by 0.05 e or more.", "A Bader charge is not an oxidation state: in a salt it's usually smaller, and in an alloy it also counts how the atoms share the space.", "Our own script averages the atoms' charges, and gives any maximum of the density on a bond between two like atoms of a non-metal or metalloid to those atoms.", "Electrons between the atoms, as in an electride, count as an atom's unless the density has a maximum there."], "structure": {"cell": {"a": 4.339, "b": 11.024, "c": 13.82}, "sites": [["Sr", "4c", 0, 0.0042, 0.25], ["Sr", "8f", 0, 0.2791, 0.6062], ["Rh", "4c", 0, 0.3152, 0.25], ["Rh", "8f", 0, 0.4343, 0.0862], ["Zn", "4a", 0, 0, 0]], "relaxed_in": "r²SCAN", "starting_structure": "a calculated one from the Alexandria database"}, "values": {"mean_charges_e": {"Sr": 1.26, "Rh": -1.23, "Zn": -0.09}, "charges_of_unlike_sites_e": {"Rh1": -1.43, "Rh2": -1.13}, "mean_basin_volumes_Å3": {"Sr": 20.0, "Rh": 28.3, "Zn": 20.3}}, "ground_state": {"method": "r²SCAN", "program": "our DFT code", "energy_above_hull_meV_per_atom": 0, "magnetic_order": "none"}, "run_times": {"this_property": ["Our DFT code, r²SCAN single point with Bader charges (14 atoms, 288 k-points): 20 s on 16 vCPUs (AMD EPYC)."]}}